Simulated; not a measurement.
{"formula": "Ba12Ga3O4", "space_group": "Im-3", "property": "electric field gradients and quadrupole couplings", "method": {"name": "r²SCAN+rVV10", "program": "dft", "known_error": "In our tests on 74 crystals, 83 quadrupole couplings of various elements lay typically 10% from the measured ones, and within 25% four times in five, though small ones can be far off."}, "notes": ["The gradients are for atoms at rest. Vzz is the tensor's principal value of largest size. A coupling is the size of eQVzz/h, for the isotope's tabulated quadrupole moment Q (Stone, IAEA, INDC(NDS)-0833, 2021)."], "caution": "Some of these results are doubtful; see the notes after them.", "values": {"sites": {"Ba": {"Vzz_1e21_V_per_m2": -14.8, "asymmetry": 0.51, "isotope": "137Ba", "quadrupole_coupling_size_MHz": 84.7, "highest_NQR_line_MHz": 44.2}, "Ga": {"Vzz_1e21_V_per_m2": -2.18, "asymmetry": 0.44, "Vzz_axis": "along ⟨100⟩", "isotope": "69Ga", "quadrupole_coupling_size_MHz": 9.01, "highest_NQR_line_MHz": 4.65}, "O": {"Vzz_1e21_V_per_m2": 0.48, "asymmetry": 0.0, "isotope": "17O", "quadrupole_coupling_size_MHz": 0.297, "highest_NQR_line_MHz": 0.089}}}, "structure": {"cell": {"a": 10.826}, "sites": [["Ba", "24g", 0, 0.2271, 0.2819], ["Ga", "6b", 0, 0.5, 0.5], ["O", "8c", 0.25, 0.25, 0.25]], "relaxed_in": "r²SCAN+rVV10", "starting_structure": "a calculated one from the Alexandria database"}, "ground_state": {"method": "r²SCAN+rVV10", "program": "dft", "energy_above_hull_meV_per_atom": 23, "magnetic_order": "none"}, "notes_on_the_results": {"notes": ["At Ga, a coarser mesh of k-points changes the gradient by 6%.", "By Löwdin's projections, Ga's p orbital along the axis of Vzz holds 0.78 electrons, and the two across it 0.80 each on average. These counts move charge from anions to cations, so they compare only between sites with like neighbours, and to about 0.03 electron. In our tests an imbalance of under 0.2 electron followed the gradient poorly.", "At Ba and O, a coarser mesh of k-points may change the gradient by up to a quarter, or by 0.04 × 10²¹ V/m² where it is small."]}, "run_times": {"this_property": ["r²SCAN+rVV10 single point with electric field gradients, 2 runs (19 atoms): 13 s (6×6×6 k-mesh) and 18 s (7×7×7 k-mesh) on 16 vCPUs (AMD EPYC).", "r²SCAN+rVV10 single point (19 atoms, 6×6×6 k-mesh): 19 s on 16 vCPUs (AMD EPYC).", "Together these used 13 vCPU-minutes."]}}